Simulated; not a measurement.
{"what": "The least recoil energy that knocks Cu off a surface, as in sputtering and in the ion step of plasma atomic layer etching", "surface": "bare Cu(111), then modified (added Cl: 9 in the cell, or 13.7 per nm²)", "kick": "It's given to the Cu atom, along the outward normal.", "series": "Other records change the material, its ending, the modifier, its coverage, the kicked atoms or the angle.", "method": "Born–Oppenheimer molecular dynamics in plane-wave PAW DFT, with r²SCAN in VASP, a cutoff of 400 eV and no dipole correction. It has a shifted 2×2 mesh, Gaussian smearing of 0.2 eV, whose free energy it follows, and the PAW files Cl and Cu.", "search": "The kicked atoms are given one common velocity, and the rest start still, at 0 K. Velocity Verlet moves them on VASP's forces, with no thermostat and a time step that keeps each move under about 0.1 Å. As bonds stretch, the electrons are solved again from spin-polarised starts, and a lower state is taken. A trial near the threshold then goes back to about where that state became the lower. The energy that it still gains is added to the outward motion of the kicked atoms and their ligands. A trial ends once the leading atom has turned back, or has come clear, with whatever it carries, by 2.5 Å more than the covalent radii's sum and at least 4 Å, or by 0.8 Å less once it's over the whole slab and pulled by under 0.2 eV/Å. One that does neither in 1.6 ps or 700 steps, or that nears the slab's next image, counts as not leaving. One that is clear counts as leaving if it has energy to spare. That is its kinetic energy along the normal, less the binding that remains and the numerical drift of the total energy, of which a hot molecule, or one with atoms that weren't kicked, is charged only its rise's share. The binding comes from the slab and the fragment calculated apart, each neutral and as it stands. Kicks are tried until one that takes it off and one that doesn't lie within 6%. That assumes that a stronger kick never does less, which can fail where the atom runs into others or can take them with it. Where that seemed likely, a weaker kick was tried too.", "limits": "This is one site and one direction, and counts only the first flight. What leaves is taken to be neutral, and the electrons stay in their lowest state that was found. Their total spin is free to change, which a real flight may be too quick for, and would then cost more. There are no vibrations, which would spread the threshold, and no spin–orbit coupling, which would lower it for a heavy open-shell atom. It isn't the ion energy at which sputtering begins, since an ion passes on only part of its energy, and that has to be turned outwards.", "check_against_measurements": "Three thresholds in r²SCAN were checked against electron-beam damage. A threshold's largest part is the energy to free an atom, which was checked by 24 elements' cohesive energies, without zero-point or spin–orbit terms. In r²SCAN those are a mean of 0.36 eV (6%) off, and the differences between elements 0.51 eV (25%), of which 94% have the right sign. The three thresholds meet the marks that were set beforehand, but those differences miss theirs, of 20%, so a comparison between elemental solids is rough. Cu's own cohesive energy is 3.86 eV, 10.7% over the measured one (Kittel, 2005). Its bonds to other elements weren't checked.", "slab": "Cu₆₀Cl₉, over 66 Å². The slab was cut from the bulk crystal, with 5 atomic layers. The lowest 2 are held at the bulk's places. The modified layer is the lowest, in r²SCAN+rVV10 in our DFT code, of those that learned potentials proposed after 9,612 trial structures. A plasma leaves a layer that is less ordered, and often thicker. Its lattice is r²SCAN+rVV10's, from our DFT code. Its free atoms were relaxed in r²SCAN in VASP, to a largest force of 0.03 eV/Å.", "threshold_in_r²SCAN": {"no_threshold": "A kick of 7.643 eV lifted a chain or cluster that spans the cell. Every cell is kicked alike, so a lone recoil wouldn't do that, and this cell is too small to give its threshold."}, "the_kicked_atoms": {"about": "In r²SCAN, before the kick. Bonds are judged by distance, up to 1.25 times the covalent radii's sum, but none is counted between a compound's cations, and only one for an H on a non-metal. Bader's charges scatter by about 0.1 e between like atoms.", "kicked_mass_Da": 63.5, "depth_of_the_Cu_under_the_highest_atom_Å": 1.1, "bonds_to_the_rest_Å": {"Cu–Cl": [2.18, 2.21, 2.38, 2.48]}, "in_the_way": "Going straight, a kicked Cu would pass 1.92 Å from Cl 66. They're 2.21 Å apart at rest, and their covalent radii sum to 2.34. So it probably has to squeeze past, and the threshold may not be a measure of its bonds alone.", "Bader_charges_e": {"the_kicked_Cu": 0.75, "mean_of_the_atoms_that_hold_it": {"Cl": -0.54}}}, "frozen_removal_energy": {"about": "The energy to take the kicked atoms far away with every atom frozen, theirs and the slab's, as single points on the r²SCAN structure. The slab and the free atoms are each neutral, and each the lowest that a few starting spins led to. The other methods start from r²SCAN's electronic states, and only rVV10 has long-range dispersion. Nothing relaxes, so it's more than a desorption energy.", "eV": {"r²SCAN": 5.25, "r²SCAN+rVV10": 5.43, "PBEsol": 5.26, "RPBE": 3.97}, "the_methods": "agree that it costs energy", "spread_eV": 1.45, "spread_%_of_r²SCAN's": 27.7, "moments_in_r²SCAN_μB": {"free Cu": 1, "the slab that is left": 0.0}}, "trials_in_r²SCAN": [{"kick_eV": 7.643, "outcome": "the Cu lifted a chain or cluster that spans the cell", "after_fs": 333, "steps_calculated": 101, "highest_rise_Å": 5.66, "gained_by_changes_of_spin_state_eV": 0.03, "drift_of_the_total_energy_%_of_the_kick": 2.0}], "tests_of_the_method": {"The frozen removal energy in r²SCAN on a shifted 4×4 mesh": {"eV": 5.22, "difference_eV": -0.02, "difference_%": -0.4}}, "structure": {"about": "In Å, with atoms counted from 0.", "cell": [[8.721, 0.0, 0.0], [-4.36, 7.553, 0.0], [0.0, 0.0, 26.8]], "symbols": ["Cu", "Cu", "Cu", "Cu", "Cu", "Cu", "Cu", "Cu", "Cu", "Cu", "Cu", "Cu", "Cu", "Cu", "Cu", "Cu", "Cu", "Cu", "Cu", "Cu", "Cu", "Cu", "Cu", "Cu", "Cu", "Cu", "Cu", "Cu", "Cu", "Cu", "Cu", "Cu", "Cu", "Cu", "Cu", "Cu", "Cu", "Cu", "Cu", "Cu", "Cu", "Cu", "Cu", "Cu", "Cu", "Cu", "Cu", "Cu", "Cu", "Cu", "Cu", "Cu", "Cu", "Cu", "Cu", "Cu", "Cu", "Cu", "Cu", "Cu", "Cl", "Cl", "Cl", "Cl", "Cl", "Cl", "Cl", "Cl", "Cl"], "positions": [[-1.454, 2.518, 2.0], [-1.454, 5.035, 2.0], [-3.634, 6.294, 2.0], [0.727, 1.259, 2.0], [0.727, 3.776, 2.0], [2.907, 0.0, 2.0], [2.907, 2.518, 2.0], [2.907, 5.035, 2.0], [0.727, 6.294, 2.0], [5.087, 1.259, 2.0], [5.087, 3.776, 2.0], [7.267, 0.0, 2.0], [-0.727, 1.259, 4.056], [-0.727, 3.776, 4.056], [-2.907, 5.035, 4.056], [1.454, 0.0, 4.056], [1.454, 2.518, 4.056], [-0.727, 6.294, 4.056], [3.634, 1.259, 4.056], [3.634, 3.776, 4.056], [1.454, 5.035, 4.056], [5.814, 0.0, 4.056], [5.814, 2.518, 4.056], [3.634, 6.294, 4.056], [-0.001, -0.005, 6.128], [0.001, 2.505, 6.132], [-2.182, 3.768, 6.127], [-2.181, 6.293, 6.147], [2.18, 1.256, 6.13], [-0.003, 5.031, 6.132], [4.355, -0.006, 6.104], [4.356, 2.514, 6.134], [2.181, 3.774, 6.116], [2.181, 6.289, 6.13], [6.542, 1.254, 6.129], [4.354, 5.033, 6.148], [-3.637, 6.286, 8.211], [0.722, 1.244, 8.238], [-1.434, 2.467, 8.184], [-1.455, 5.026, 8.186], [2.9, -0.004, 8.241], [0.731, 3.767, 8.175], [0.711, 6.281, 8.186], [5.069, 1.238, 8.156], [2.906, 2.522, 8.221], [2.903, 5.026, 8.255], [7.275, -0.008, 8.231], [5.074, 3.765, 8.199], [0.932, 6.024, 14.787], [1.426, 0.004, 10.291], [-0.776, 1.329, 10.387], [0.09, 3.615, 13.928], [-0.808, 6.304, 10.247], [1.478, 2.532, 10.217], [1.447, 5.011, 10.239], [5.773, -0.024, 10.166], [3.64, 1.251, 10.244], [3.665, 3.835, 10.311], [3.628, 6.303, 10.291], [5.546, 1.711, 13.842], [0.114, 5.352, 12.034], [5.236, 6.016, 11.838], [3.961, 2.505, 12.103], [0.636, 2.027, 12.218], [2.02, 4.207, 14.818], [-2.107, 0.361, 12.194], [-0.115, 7.852, 14.944], [-2.118, 3.559, 10.133], [6.688, 3.489, 14.393]], "held_atoms": [0, 1, 2, 3, 4, 5, 6, 7, 8, 9, 10, 11, 12, 13, 14, 15, 16, 17, 18, 19, 20, 21, 22, 23], "kicked_atoms": [59], "direction_of_the_kick": [0, 0, 1], "moves_of_over_0.2_Å_by_the_end_of_the_trial_at_7.643_eV": {"Cu 48": [0.05, 0.17, 2.36], "Cu 51": [-0.25, -0.63, 2.72], "Cu 59": [1.12, 0.03, 5.02], "Cl 60": [-0.29, 0.08, -0.1], "Cl 63": [-0.19, 0.17, -0.1], "Cl 64": [-2.07, 0.69, 0.84], "Cl 66": [1.4, -0.25, 3.84], "Cl 68": [2.36, -0.84, 4.18]}}, "run_times": ["r²SCAN relaxation in VASP (69 atoms): 4,100 s on 32 vCPUs (AMD EPYC).", "single point in VASP (r²SCAN), 4 runs (68 to 69 atoms): 402 to 1,393 s each on 32 vCPUs (AMD EPYC).", "single points of a free atom or molecule in VASP, in several spin states (r²SCAN) (1 atoms): 79 s on 16 vCPUs (AMD EPYC).", "a leg of a r²SCAN trajectory in VASP, 6 runs (69 atoms): 4,051 to 5,421 s each on 32 vCPUs (AMD EPYC, Intel Xeon).", "single points in VASP (r²SCAN, r²SCAN+rVV10, PBEsol, RPBE), 2 runs (68 to 69 atoms): 913 to 992 s each on 32 vCPUs (AMD EPYC, Intel Xeon).", "single points of a free atom or molecule in VASP, in several spin states (r²SCAN, r²SCAN+rVV10, PBEsol, RPBE) (1 atoms): 105 s on 16 vCPUs (AMD EPYC).", "r²SCAN single point in VASP, with Bader's charges by critic2 (69 atoms): 436 s on 32 vCPUs (Intel Xeon)."]}